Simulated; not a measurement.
{"formula": "LaFe2PaO8", "space_group": "I-4m2", "property": "altermagnetism and spin splitting", "method": {"name": "r²SCAN+U (U = 2.5 eV on Fe)", "program": "dft", "known_error": "Its classing of a given order agreed with a second analysis for all 137 antiferromagnets in our tests, so it is as sure as the calculated order and structure."}, "notes": ["These values belong to the calculated collinear order, which may well not be the real one, and another order would have others.", "The values leave out spin–orbit coupling.", "The remaining notes are on the crystal's structure and ground state.", "Few compounds of Pa have been made, so a missing competing phase is likelier than usual.", "In our tests on oxides, the gap in r²SCAN with a U missed measured ones by 0.5 eV on average, and was about as often too wide as too narrow.", "With spin–orbit coupling a gap in r²SCAN+U is usually too narrow, so it needn't be nearer the real one than the gap without.", "r²SCAN+U can choose the wrong magnetic order, or give one to a crystal that really has none."], "values": {"is_altermagnet": false, "largest_spin_moment_within_a_sphere_μB": 3.78}, "structure": {"cell": {"a": 7.164, "c": 6.637}, "sites": [["La", "2a", 0, 0, 0], ["Fe", "2b", 0, 0, 0.5], ["Fe", "2c", 0, 0.5, 0.25], ["Pa", "2d", 0, 0.5, 0.75], ["O", "8i", 0.2004, 0, 0.3143], ["O", "8i", 0.331, 0, 0.9304]], "relaxed_in": "r²SCAN+U (U = 2.5 eV on Fe)", "starting_structure": "a calculated one from the Alexandria database"}, "ground_state": {"method": "r²SCAN+U", "program": "dft", "energy_above_hull_meV_per_atom": 193, "magnetic_order": "antiferromagnetic"}, "notes_on_the_results": {"notes": ["In the calculated order, spins are opposed in 3/4 of the Fe1–Fe2 pairs at 3.95 Å. An element's sites are numbered as they come in the structure. The real crystal's pattern can be another.", "It isn't an altermagnet, since a translation takes one spin's atoms to the other's, which makes the two spins' bands the same at every k-point. None of the orders that were searched is one."]}}